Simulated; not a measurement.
{"material": "amorphous SiO₂/largely crystalline HfO₂ with an oxide layer of 50% Ca and 50% Na", "family": "dipole layers between amorphous silica and largely crystalline hafnia", "design": {"dopant": "Na", "codopant": "Ca", "share": 50}, "added_cations_1e14_per_cm2": {"Ca": 3.63, "Na": 3.63}, "method": "Learned potentials made this structure. NEP89 quenched the two films, and PET-MAD relaxed them, and then, with every mass set to 25 u, melted the middle of the stack at 5000 K, held it at 3200 K for 4.5 ps, cooled it to 1400 K in 9 ps and then to 100 K, and relaxed it. r²SCAN at 500 eV (PAW, Γ point, dipole correction) then relaxed it for up to 12 steps, towards 0.12 eV/Å. Atoms tagged 0 stayed where the potentials put them, and those tagged 2 moved as one body. The undoped stacks' and crystalline oxides' values were calculated beforehand in the DFT code, with the same PAW files. A threshold shift is the vacuum step of a blank, which is the same stack with a layer of HfO₂, less this stack's.", "check_against_measurements": "This method missed its check: for six elements, differences between mean shifts were 0.32 V off, where 0.25 was allowed and predicting no change gives 0.44. That supports a large change's direction, and not its size. The other quantities are unchecked. No measured shift was compared for Ca. No measured shift was compared for Na.", "limits": "There is no silicon channel, gate metal or fixed charge, and the layer was put at the interface by hand. The potentials have no explicit long-range electrostatics. PET-MAD's energies favour large dipoles more than r²SCAN's do, so it probably exaggerates differences between layers. The slab's free faces can set its gap. The melt's height is fixed by an assumed volume for each oxide, which the added thickness mostly repeats.", "note": "This is one small glass. Its step scatters from glass to glass by 0.6 to 1.2 V, depending on the layer, so only the mean of many is a prediction. A state's shares are as the DFT code divides it among the atoms, and another division would give other shares.", "zero_of_the_shifts": "The blank only adds HfO₂ to HfO₂, which should shift nothing, yet its vacuum step lies 0.26 ± 0.05 V from that of the stack with no layer, for an unknown cause. So the zero of these shifts is unsure by about that much, and those from the blank were mostly more negative than the measured ones.", "threshold_shift_of_all_cells_V": {"mean": -1.185, "standard_error": 0.087, "cells": 128, "mean_from_the_stack_with_no_layer": -0.92}, "r2SCAN": {"vacuum_step_hafnia_less_silica_eV": -0.304, "slab_gap_eV": 3.507, "highest_filled_state_shares": {"Si": 0.0, "O": 0.95, "Hf": 0.04, "Ca": 0.0, "Na": 0.0}, "lowest_empty_state_shares": {"Si": 0.28, "O": 0.63, "Hf": 0.0, "Ca": 0.0, "Na": 0.08}, "threshold_shift_V": -1.718, "largest_force_left_eV_per_angstrom": 0.087, "dopants": {"Ca": {"effective_coordination_number": 5.75, "oxygen_bond_angstrom": 2.389, "share_of_its_oxygens_on_Si": 0.29, "share_of_its_oxygens_on_Hf": 0.9}, "Na": {"effective_coordination_number": 3.47, "oxygen_bond_angstrom": 2.397, "share_of_its_oxygens_on_Si": 0.79, "share_of_its_oxygens_on_Hf": 0.5}}, "Si_O_Si_bridges": 44, "oxygens_on_one_Si": 9, "O_O_bonds": 0}, "structure_from_the_learned_potentials": {"cell_angstrom": [10.5, 10.5, 28.0], "elements": "Si O Si O Si O Si Si O O O Si O Si O O O Si O O O O Si O Si O O O O Si O O O O O O Si Si Si Si Si O O O O O Si O O O O O O O O O Si O O O Si Si O O O Si O Si O O Si Si O O Hf Hf O O Hf O Hf O O O O Hf Hf O Hf O Hf O O Hf O O O O O Hf O Hf O O O O Hf O O O O Hf O O Hf O O Hf Hf O O Hf O Hf Hf O Hf O O O Hf O O O Hf O O O O O O Hf Hf O Ca O Ca O O O Na O Ca Ca Na Na Na O", "tags": "01010000111111011111110110011001001011101000011110000010000101001101001012122112212112211222111221112121111122121111221112221212122122122212122211111111111111", "positions_angstrom": [[3.743, 9.258, 7.136], [4.552, 2.65, 11.134], [0.996, 9.025, 6.295], [2.566, 1.614, 9.744], [5.669, 6.847, 7.303], [3.729, 0.395, 7.35], [1.188, 6.043, 5.976], [9.689, 3.949, 5.744], [0.533, 0.853, 11.262], [3.024, 0.74, 12.141], [10.083, 3.66, 12.832], [8.607, 0.226, 8.724], [8.112, 7.758, 10.613], [2.001, 5.345, 10.293], [6.398, 7.084, 8.728], [4.349, 5.14, 14.132], [5.061, 1.573, 13.596], [4.942, 4.844, 15.696], [0.481, 4.829, 9.812], [8.863, 5.51, 14.125], [3.938, 3.935, 16.649], [2.533, 5.403, 11.86], [3.985, 4.706, 6.097], [0.528, 1.601, 14.23], [2.89, 4.851, 13.367], [5.349, 4.508, 5.171], [6.988, 3.467, 7.005], [8.919, 1.19, 12.706], [4.569, 10.09, 17.265], [10.188, 5.199, 8.41], [9.614, 4.097, 7.371], [8.713, 0.266, 10.311], [8.946, 6.193, 8.694], [3.477, 3.138, 6.335], [2.268, 6.858, 9.795], [4.702, 2.614, 8.417], [3.923, 2.016, 12.591], [9.099, 4.994, 12.583], [3.692, 2.786, 9.733], [4.295, 1.884, 7.032], [9.706, 2.291, 13.658], [2.595, 9.152, 5.987], [4.532, 5.652, 7.347], [8.241, 4.316, 5.039], [0.747, 9.041, 7.906], [3.018, 4.249, 9.611], [9.638, 7.778, 11.256], [8.302, 9.098, 8.337], [9.886, 6.36, 11.996], [8.18, 1.117, 6.0], [0.695, 7.567, 5.628], [9.844, 1.242, 8.01], [0.072, 10.287, 5.807], [0.232, 5.026, 5.158], [2.118, 9.487, 10.436], [2.716, 5.594, 5.572], [6.854, 4.629, 5.853], [5.634, 1.477, 6.22], [7.288, 1.22, 8.411], [1.073, 8.652, 15.094], [9.772, 1.103, 6.358], [9.617, 0.19, 11.654], [5.046, 8.304, 6.8], [3.22, 8.6, 8.53], [7.815, 4.492, 11.808], [8.013, 7.555, 9.015], [6.85, 6.189, 6.363], [1.619, 8.384, 9.268], [0.929, 5.877, 7.586], [10.278, 2.436, 5.56], [2.053, 0.526, 10.866], [7.044, 1.832, 6.915], [3.081, 6.904, 17.757], [2.899, 3.2, 20.948], [10.253, 10.137, 18.507], [1.65, 6.692, 22.535], [5.753, 4.946, 22.959], [8.6, 2.616, 14.823], [3.162, 10.033, 18.701], [0.503, 4.943, 22.961], [1.65, 3.194, 22.535], [3.85, 1.464, 19.28], [8.148, 3.194, 20.949], [10.035, 0.748, 16.589], [2.949, 3.2, 13.188], [9.562, 8.442, 21.431], [6.9, 3.194, 22.535], [6.394, 4.142, 15.502], [3.193, 3.35, 18.642], [0.506, 8.443, 22.955], [4.312, 8.446, 21.43], [5.427, 10.196, 21.145], [8.335, 10.011, 17.746], [7.373, 3.47, 19.063], [4.941, 8.872, 14.682], [0.505, 1.445, 22.958], [8.147, 6.697, 20.948], [6.734, 7.791, 18.238], [1.816, 5.29, 14.445], [8.515, 6.728, 18.576], [2.946, 4.948, 22.907], [8.384, 4.543, 15.793], [0.176, 6.691, 21.145], [4.296, 4.931, 19.348], [1.478, 8.784, 19.295], [1.598, 10.3, 17.484], [8.057, 1.203, 16.725], [8.33, 6.41, 16.55], [0.178, 3.195, 21.145], [2.897, 10.194, 20.947], [8.507, 3.2, 17.442], [9.563, 4.942, 21.432], [1.552, 4.627, 19.011], [2.907, 0.88, 15.267], [4.803, 0.157, 15.279], [0.017, 6.759, 17.863], [8.197, 1.448, 22.906], [1.649, 10.193, 22.532], [1.608, 6.814, 19.0], [9.918, 1.515, 19.256], [1.717, 2.513, 17.614], [9.563, 1.445, 21.431], [5.755, 1.444, 22.96], [6.899, 6.695, 22.534], [1.141, 0.027, 15.503], [2.947, 8.444, 22.905], [5.034, 6.64, 18.42], [2.947, 1.446, 22.9], [6.812, 0.278, 15.565], [8.194, 4.946, 22.903], [4.312, 4.946, 21.432], [6.735, 5.26, 18.643], [8.198, 8.445, 22.907], [8.147, 10.196, 20.949], [0.065, 3.472, 18.184], [5.426, 3.195, 21.146], [2.898, 6.695, 20.948], [5.756, 8.447, 22.958], [9.341, 8.435, 19.396], [0.174, 10.194, 21.145], [4.418, 8.482, 19.38], [4.315, 1.444, 21.429], [6.901, 10.195, 22.536], [5.426, 6.697, 21.144], [1.907, 3.124, 15.428], [5.217, 6.314, 16.377], [6.725, 8.159, 15.933], [0.123, 8.014, 10.013], [9.24, 4.785, 19.319], [9.699, 9.144, 12.176], [3.275, 7.577, 15.457], [10.443, 4.294, 16.363], [6.493, 9.946, 18.995], [0.235, 6.598, 15.517], [6.739, 3.027, 13.409], [4.301, 7.851, 10.393], [7.005, 3.38, 10.083], [6.75, 1.715, 18.38]]}, "structure_after_r2SCAN": {"cell_angstrom": [10.5, 10.5, 28.0], "elements": "Si O Si O Si O Si Si O O O Si O Si O O O Si O O O O Si O Si O O O O Si O O O O O O Si Si Si Si Si O O O O O Si O O O O O O O O O Si O O O Si Si O O O Si O Si O O Si Si O O Hf Hf O O Hf O Hf O O O O Hf Hf O Hf O Hf O O Hf O O O O O Hf O Hf O O O O Hf O O O O Hf O O Hf O O Hf Hf O O Hf O Hf Hf O Hf O O O Hf O O O Hf O O O O O O Hf Hf O Ca O Ca O O O Na O Ca Ca Na Na Na O", "tags": "01010000111111011111110110011001001011101000011110000010000101001101001012122112212112211222111221112121111122121111221112221212122122122212122211111111111111", "positions_angstrom": [[3.743, 9.258, 7.136], [4.457, 2.764, 11.118], [0.996, 9.025, 6.295], [2.499, 1.694, 9.7], [5.669, 6.847, 7.303], [3.729, 0.395, 7.35], [1.188, 6.043, 5.976], [9.689, 3.949, 5.744], [0.468, 0.888, 11.232], [2.951, 0.852, 12.109], [9.891, 3.793, 12.736], [8.601, 0.209, 8.702], [8.091, 7.824, 10.582], [1.974, 5.395, 10.227], [6.398, 7.084, 8.728], [4.229, 5.241, 14.02], [4.932, 1.811, 13.584], [4.728, 5.029, 15.627], [0.462, 4.827, 9.807], [8.577, 5.659, 13.962], [3.679, 4.15, 16.54], [2.514, 5.519, 11.769], [3.985, 4.706, 6.097], [0.303, 1.797, 14.16], [2.764, 4.982, 13.289], [5.349, 4.508, 5.171], [6.988, 3.467, 7.005], [8.782, 1.293, 12.61], [4.283, 10.348, 17.154], [10.188, 5.199, 8.41], [9.614, 4.097, 7.371], [8.671, 0.25, 10.28], [8.946, 6.193, 8.694], [3.477, 3.138, 6.335], [2.181, 6.908, 9.736], [4.702, 2.614, 8.417], [3.782, 2.17, 12.566], [8.938, 5.128, 12.457], [3.645, 2.851, 9.695], [4.295, 1.884, 7.032], [9.471, 2.446, 13.572], [2.595, 9.152, 5.987], [4.532, 5.652, 7.347], [8.241, 4.316, 5.039], [0.747, 9.041, 7.906], [2.994, 4.318, 9.519], [9.6, 7.882, 11.25], [8.293, 9.094, 8.286], [9.84, 6.445, 11.944], [8.18, 1.117, 6.0], [0.695, 7.567, 5.628], [9.844, 1.242, 8.01], [0.072, 10.287, 5.807], [0.232, 5.026, 5.158], [2.14, 9.573, 10.4], [2.716, 5.594, 5.572], [6.854, 4.629, 5.853], [5.634, 1.477, 6.22], [7.288, 1.22, 8.411], [0.894, 8.838, 14.986], [9.772, 1.103, 6.358], [9.541, 0.258, 11.642], [5.046, 8.304, 6.8], [3.22, 8.6, 8.53], [7.686, 4.66, 11.608], [8.002, 7.558, 8.999], [6.85, 6.189, 6.363], [1.606, 8.443, 9.269], [0.929, 5.877, 7.586], [10.278, 2.436, 5.56], [1.996, 0.607, 10.833], [7.044, 1.832, 6.915], [2.791, 7.171, 17.604], [2.595, 3.479, 20.804], [9.971, 10.396, 18.385], [1.346, 6.971, 22.39], [5.449, 5.226, 22.814], [8.334, 2.805, 14.687], [2.876, 10.308, 18.588], [0.2, 5.222, 22.817], [1.347, 3.474, 22.39], [3.572, 1.735, 19.148], [7.844, 3.473, 20.804], [9.738, 0.858, 16.413], [2.753, 3.332, 13.102], [9.258, 8.721, 21.286], [6.596, 3.474, 22.391], [6.177, 4.317, 15.495], [2.911, 3.617, 18.53], [0.202, 8.722, 22.811], [4.009, 8.726, 21.286], [5.124, 10.475, 21.001], [8.041, 10.319, 17.715], [7.085, 3.741, 18.911], [4.675, 9.082, 14.543], [0.202, 1.724, 22.813], [7.843, 6.977, 20.804], [6.457, 8.058, 18.054], [1.68, 5.482, 14.329], [8.238, 7.0, 18.432], [2.643, 5.227, 22.762], [8.166, 4.767, 15.686], [-0.128, 6.97, 21.001], [4.01, 5.21, 19.202], [1.195, 9.049, 19.164], [1.332, 10.602, 17.376], [7.79, 1.436, 16.597], [8.078, 6.644, 16.389], [-0.126, 3.474, 21.0], [2.593, 10.473, 20.803], [8.27, 3.433, 17.32], [9.259, 5.222, 21.287], [1.274, 4.905, 18.882], [2.67, 1.089, 15.122], [4.564, 0.354, 15.184], [-0.256, 7.025, 17.718], [7.894, 1.727, 22.762], [1.345, 10.472, 22.388], [1.331, 7.084, 18.87], [9.646, 1.8, 19.102], [1.434, 2.768, 17.513], [9.259, 1.724, 21.286], [5.451, 1.724, 22.816], [6.595, 6.975, 22.389], [0.915, 0.212, 15.398], [2.644, 8.724, 22.761], [4.75, 6.916, 18.279], [2.643, 1.726, 22.756], [6.576, 0.407, 15.493], [7.89, 5.225, 22.759], [4.009, 5.225, 21.287], [6.449, 5.533, 18.501], [7.894, 8.724, 22.762], [7.843, 10.475, 20.805], [-0.204, 3.737, 18.08], [5.123, 3.474, 21.002], [2.594, 6.974, 20.804], [5.452, 8.727, 22.813], [9.066, 8.688, 19.251], [-0.13, 10.473, 21.0], [4.13, 8.746, 19.236], [4.011, 1.724, 21.285], [6.597, 10.474, 22.391], [5.122, 6.976, 20.999], [1.658, 3.324, 15.335], [4.946, 6.528, 16.244], [6.496, 8.374, 15.754], [0.109, 8.161, 10.045], [8.952, 5.065, 19.172], [9.603, 9.225, 12.208], [3.027, 7.764, 15.308], [10.207, 4.532, 16.223], [6.158, 10.232, 18.839], [0.04, 6.8, 15.412], [6.432, 3.482, 13.31], [4.142, 8.004, 10.601], [6.996, 3.281, 10.034], [6.44, 2.012, 18.206]]}, "run_times": ["melt and quench of 2 cells with the learned potential PET-MAD, 64 runs (158 atoms): 2,185 to 5,118 s each on 4 vCPUs (AMD EPYC, Intel Xeon).", "r²SCAN relaxation, 128 runs (158 atoms): 114 to 1,376 s each on 16 vCPUs (AMD EPYC, Intel Xeon).", "HSE06 single point, 4 runs (158 atoms): 381 to 628 s each on 16 vCPUs (AMD EPYC)."]}